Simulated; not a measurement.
{"series": "Pt adatoms at a close-packed step of metals' fcc (100) faces", "what_changes": "the substrate's metal", "about": "These values are gathered from the members' own records, and the series may have further members that aren't given here. A pair of members is compared in the methods that have both. The methods disagree on it if two put it in opposite orders, each by more than any stated margin, and it's otherwise too close to tell if one is within that margin. Signs are counted likewise. A percentage is null where the mean size is within the margin. Agreement between methods doesn't show that they're right.", "quantities": [{"quantity": "barrier for hopping along the step's foot, in eV"}, {"quantity": "adsorption energy at the step's foot, in eV", "methods_and_checks": ["Plane-wave PAW in the DFT code. Sites and paths were searched on a learned potential that was corrected to each member's first method, and were converged in every semilocal one, while any hybrid's values are single points. The steps lie only four to six rows apart, and wider terraces weren't tried. That, the slab's thinness and its k-mesh can each move a small value by a large part of itself. An adsorption energy is from the clean slab and the free atom, and is negative where the atom binds. Against 26 measured adsorption energies of metal atoms, nearly all on metals, r²SCAN+rVV10's median error is 26% (0.53 eV; always guessing the measured median gives 15%), and it binds too strongly in 21. That misses our mark of 10%."], "members": [{"member": "Al(100)"}, {"member": "Ni(100)", "note": "Its own record lists a doubt."}, {"member": "Cu(100)"}, {"member": "Rh(100)", "note": "Its own record lists a doubt."}, {"member": "Pd(100)", "note": "Its own record lists a doubt."}, {"member": "Ag(100)", "note": "Its own record lists a doubt, and the adatom is only metastable on the surface."}, {"member": "Ir(100)"}, {"member": "Pt(100)", "note": "Its own record lists a doubt."}, {"member": "Au(100)", "note": "Its own record lists a doubt, and the adatom is only metastable on the surface."}], "agreement": {"margin": 0.02, "all methods": {"on_each_member's_sign": {"agree": 8, "disagree": 0}, "on_each_pair's_order": {"agree": 27, "disagree": 1}}}}, {"quantity": "Ehrlich–Schwoebel barrier, by a hop, in eV", "methods_and_checks": ["Plane-wave PAW in the DFT code. Sites and paths were searched on a learned potential that was corrected to each member's first method, and were converged in every semilocal one, while any hybrid's values are single points. The steps lie only four to six rows apart, and wider terraces weren't tried. That, the slab's thinness and its k-mesh can each move a small value by a large part of itself. An Ehrlich–Schwoebel barrier is the descent's saddle less that of the terrace's hop. Against 5 measured barriers along steps, r²SCAN+rVV10's median error is 35% (0.27 eV), and against 10 measured Ehrlich–Schwoebel barriers it is 0.15 eV (120% of their mean size), with 0.68 eV the worst. PBEsol's are 39% and 136%, and RPBE's 30% and 98%. Always guessing the median measured value would err by 18% and 0.05 eV (44%), so both miss our marks. It was noticed afterwards that one measured descent probably counts from a trap at the step's brink. Counted so, r²SCAN+rVV10's median error falls to 0.10 eV (85%), which still misses. Real steps have kinks, at which descent can be easier."], "members": [{"member": "Ni(100)", "note": "Its own record lists a doubt."}, {"member": "Cu(100)"}, {"member": "Rh(100)", "note": "Its own record lists a doubt."}, {"member": "Pd(100)", "note": "Its own record lists a doubt."}, {"member": "Ag(100)", "note": "Its own record lists a doubt, and the adatom is only metastable on the surface."}, {"member": "Ir(100)"}, {"member": "Pt(100)", "note": "Its own record lists a doubt."}, {"member": "Au(100)", "note": "Its own record lists a doubt, and the adatom is only metastable on the surface."}], "agreement": {"margin": 0.02}}, {"quantity": "Ehrlich–Schwoebel barrier, by exchange, in eV", "methods_and_checks": ["Plane-wave PAW in the DFT code. Sites and paths were searched on a learned potential that was corrected to each member's first method, and were converged in every semilocal one, while any hybrid's values are single points. The steps lie only four to six rows apart, and wider terraces weren't tried. That, the slab's thinness and its k-mesh can each move a small value by a large part of itself. An Ehrlich–Schwoebel barrier is the descent's saddle less that of the terrace's hop. Against 5 measured barriers along steps, r²SCAN+rVV10's median error is 35% (0.27 eV), and against 10 measured Ehrlich–Schwoebel barriers it is 0.15 eV (120% of their mean size), with 0.68 eV the worst. PBEsol's are 39% and 136%, and RPBE's 30% and 98%. Always guessing the median measured value would err by 18% and 0.05 eV (44%), so both miss our marks. It was noticed afterwards that one measured descent probably counts from a trap at the step's brink. Counted so, r²SCAN+rVV10's median error falls to 0.10 eV (85%), which still misses. Real steps have kinks, at which descent can be easier."], "members": [{"member": "Ni(100)", "note": "Its own record lists a doubt."}, {"member": "Cu(100)"}, {"member": "Rh(100)", "note": "Its own record lists a doubt."}, {"member": "Pd(100)", "note": "Its own record lists a doubt."}, {"member": "Ag(100)", "note": "Its own record lists a doubt, and the adatom is only metastable on the surface."}, {"member": "Ir(100)"}, {"member": "Pt(100)", "note": "Its own record lists a doubt."}, {"member": "Au(100)", "note": "Its own record lists a doubt, and the adatom is only metastable on the surface."}], "agreement": {"margin": 0.02}}, {"quantity": "energy at the step's foot, from the terrace, in eV", "methods_and_checks": ["Plane-wave PAW in the DFT code. Sites and paths were searched on a learned potential that was corrected to each member's first method, and were converged in every semilocal one, while any hybrid's values are single points. The steps lie only four to six rows apart, and wider terraces weren't tried. That, the slab's thinness and its k-mesh can each move a small value by a large part of itself. It is negative where the step's foot binds the adatom more strongly than the terrace does. It wasn't checked against measurements."], "members": [{"member": "Ni(100)", "note": "Its own record lists a doubt."}, {"member": "Cu(100)"}, {"member": "Rh(100)", "note": "Its own record lists a doubt."}, {"member": "Pd(100)", "note": "Its own record lists a doubt."}, {"member": "Ag(100)", "note": "Its own record lists a doubt, and the adatom is only metastable on the surface."}, {"member": "Ir(100)"}, {"member": "Pt(100)", "note": "Its own record lists a doubt."}, {"member": "Au(100)", "note": "Its own record lists a doubt, and the adatom is only metastable on the surface."}], "agreement": {"margin": 0.02, "all methods": {"on_each_member's_sign": {"agree": 7, "disagree": 0}, "on_each_pair's_order": {"agree": 18, "disagree": 0, "too_close_to_tell": 3}}}}]}